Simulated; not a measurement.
{"formula": "In4SeS3", "space_group": "Pmn2_1", "property": "phonon spectrum", "method": {"name": "harmonic phonons by finite displacements in r²SCAN+rVV10", "program": "Our DFT code for the forces and phonopy 4.13 for the interpolation, with our own scripts for the force constants and sums", "known_error": "In our tests of r²SCAN, 11 of 136 crystals with a measured structure had an imaginary mode, and in 7 crystals whose lowest mode was at 20i to 73i cm⁻¹, VASP's lay within 9 cm⁻¹ of it."}, "notes": ["The force constants are from frozen waves at 8 distinct wavevectors, on a superlattice that is at least 12 Å across.", "The LO–TO splitting is from Born charges and ε∞ found by perturbation theory in our DFT code with r²SCAN.", "The optical frequencies at Γ are without the shift of the longitudinal modes.", "The zone's boundary is listed only where a wave doubles the cell.", "The dispersion's lines are in the reciprocal axes of the conventional cell, and run from Γ up to the wave that doubles the primitive cell. A point with * is interpolated, which is least sure for the lowest branches, and can make a real mode imaginary. At ζ = 0 the longitudinal modes have their shift for that direction.", "A negative frequency is an imaginary one.", "Wavevectors q are in the reciprocal axes of the conventional cell."], "caution": "Some of these results are doubtful; see the notes after them.", "structure": {"cell": {"a": 7.869, "b": 9.598, "c": 6.394}, "sites": [["In", "2a", 0, 0.1213, 0], ["In", "2a", 0, 0.8678, 0.4901], ["In", "4b", 0.2256, 0.3443, 0.4647], ["Se", "2a", 0, 0.8606, 0.8985], ["S", "2a", 0, 0.1163, 0.3907], ["S", "4b", 0.2443, 0.2649, 0.8924]], "relaxed_in": "r²SCAN+rVV10", "starting_structure": "a calculated one from the Alexandria database"}, "values": {"has_imaginary_modes": true, "most_imaginary_frequency_cm-1": -14, "most_imaginary_at": "q = (0, 1/2, 0)", "highest_frequency_cm-1": 339, "optical_frequencies_at_gamma_cm-1": [20, 32, 35, 39, 40, 44, 47, 51, 52, 52, 52, 59, 67, 78, 93, 94, 96, 96, 101, 104, 106, 108, 109, 133, 136, 136, 141, 159, 167, 181, 186, 206, 211, 267, 267, 276, 281, 282, 284, 294, 294, 316, 320, 331, 337], "highest_longitudinal_frequency_at_gamma_cm-1": 338, "frequencies_at_zone_boundary_cm-1": {"q = (0, 1/2, 0)": [-14, -13, 22, 29, 31, 35, 40, 41, 41, 48, 49, 54, 54, 59, 61, 72, 78, 90, 94, 95, 97, 100, 104, 106, 108, 108, 134, 137, 137, 139, 160, 164, 181, 187, 206, 213, 265, 269, 278, 278, 287, 293, 293, 295, 319, 330, 334, 339], "q = (1/2, 0, 0)": [11, 11, 28, 28, 39, 39, 44, 44, 48, 48, 57, 57, 62, 62, 79, 79, 83, 83, 87, 87, 95, 95, 105, 105, 118, 118, 132, 132, 138, 138, 161, 161, 182, 182, 206, 206, 266, 266, 272, 272, 281, 281, 314, 314, 322, 322, 332, 332], "q = (0, 1/2, 1/2)": [21, 21, 35, 35, 37, 37, 40, 40, 48, 48, 52, 52, 55, 55, 58, 58, 69, 69, 97, 97, 105, 105, 107, 107, 114, 114, 146, 146, 159, 159, 166, 166, 192, 192, 210, 210, 268, 268, 278, 278, 295, 295, 295, 295, 318, 318, 335, 335], "q = (1/2, 1/2, 0)": [24, 24, 28, 28, 40, 40, 45, 45, 50, 50, 57, 57, 63, 63, 80, 80, 82, 82, 84, 84, 95, 95, 107, 107, 117, 117, 132, 132, 137, 137, 158, 158, 183, 183, 207, 207, 265, 265, 277, 277, 282, 282, 314, 314, 325, 325, 330, 330], "q = (0, 0, 1/2)": [25, 25, 32, 32, 37, 37, 40, 40, 45, 45, 50, 50, 54, 54, 57, 57, 72, 72, 97, 97, 105, 105, 106, 106, 115, 115, 145, 145, 161, 161, 167, 167, 191, 191, 210, 210, 268, 268, 279, 279, 293, 293, 295, 295, 316, 316, 334, 334], "q = (1/2, 0, 1/2)": [28, 28, 32, 32, 41, 41, 45, 45, 51, 51, 53, 53, 60, 60, 62, 62, 87, 87, 90, 90, 100, 100, 110, 110, 117, 117, 144, 144, 156, 156, 165, 165, 187, 187, 208, 208, 267, 267, 278, 278, 282, 282, 313, 313, 318, 318, 330, 330], "q = (1/2, 1/2, 1/2)": [29, 29, 35, 35, 42, 42, 47, 47, 51, 51, 56, 56, 60, 60, 62, 62, 87, 87, 89, 89, 101, 101, 110, 110, 116, 116, 142, 142, 156, 156, 164, 164, 187, 187, 208, 208, 266, 266, 281, 281, 283, 283, 313, 313, 318, 318, 331, 331]}, "dispersion_cm-1": {"(ζ, 0, 0)": {"ζ = 0": [0, 0, 0, 20, 32, 35, 39, 39, 45, 47, 51, 51, 52, 52, 59, 67, 78, 93, 94, 96, 96, 101, 104, 108, 109, 117, 133, 136, 136, 142, 162, 167, 181, 186, 206, 211, 267, 267, 276, 281, 282, 284, 294, 316, 319, 320, 331, 337], "ζ = 1/4*": [-10, 14, 27, 29, 34, 39, 42, 44, 47, 51, 53, 55, 57, 58, 59, 69, 77, 91, 92, 93, 94, 100, 106, 107, 111, 120, 133, 133, 138, 139, 162, 164, 182, 185, 205, 209, 266, 267, 274, 276, 282, 282, 304, 316, 319, 323, 330, 336], "ζ = 1/2": [11, 11, 28, 28, 39, 39, 44, 44, 48, 48, 57, 57, 62, 62, 79, 79, 83, 83, 87, 87, 95, 95, 105, 105, 118, 118, 132, 132, 138, 138, 161, 161, 182, 182, 206, 206, 266, 266, 272, 272, 281, 281, 314, 314, 322, 322, 332, 332]}, "(0, ζ, 0)": {"ζ = 0": [0, 0, 0, 20, 32, 35, 39, 40, 44, 47, 51, 51, 52, 52, 59, 67, 78, 93, 94, 96, 101, 104, 104, 106, 109, 112, 133, 136, 137, 141, 159, 167, 181, 186, 206, 213, 267, 268, 276, 281, 284, 294, 294, 294, 316, 331, 333, 338], "ζ = 1/4*": [-11, -10, 20, 21, 33, 34, 40, 40, 42, 48, 50, 52, 54, 57, 59, 69, 78, 91, 95, 95, 100, 102, 104, 106, 109, 110, 133, 136, 137, 140, 159, 166, 181, 187, 206, 213, 265, 268, 277, 280, 285, 293, 294, 295, 318, 330, 334, 338], "ζ = 1/2": [-14, -13, 22, 29, 31, 35, 40, 41, 41, 48, 49, 54, 54, 59, 61, 72, 78, 90, 94, 95, 97, 100, 104, 106, 108, 108, 134, 137, 137, 139, 160, 164, 181, 187, 206, 213, 265, 269, 278, 278, 287, 293, 293, 295, 319, 330, 334, 339]}, "(0, 0, ζ)": {"ζ = 0": [0, 0, 0, 20, 32, 35, 39, 39, 44, 47, 51, 52, 52, 53, 59, 68, 78, 93, 94, 96, 96, 101, 104, 106, 108, 109, 136, 136, 141, 159, 167, 168, 181, 190, 210, 211, 267, 271, 276, 281, 282, 294, 294, 300, 320, 324, 331, 337], "ζ = 1/4*": [16, 17, 24, 35, 36, 37, 39, 41, 43, 44, 47, 50, 52, 53, 56, 61, 69, 90, 95, 96, 103, 103, 104, 106, 111, 113, 141, 144, 147, 162, 167, 168, 186, 192, 210, 210, 267, 270, 277, 280, 286, 295, 295, 298, 318, 320, 333, 335], "ζ = 1/2": [25, 25, 32, 32, 37, 37, 40, 40, 45, 45, 50, 50, 54, 54, 57, 57, 72, 72, 97, 97, 105, 105, 106, 106, 115, 115, 145, 145, 161, 161, 167, 167, 191, 191, 210, 210, 268, 268, 279, 279, 293, 293, 295, 295, 316, 316, 334, 334]}}, "density_of_states": {"bin_width_cm-1": 20, "percent_of_modes": [1, 11, 18, 6, 8, 11, 3, 6, 4, 4, 4, 0, 0, 8, 5, 6, 6], "percent_imaginary": 0.2}, "mean_frequency_cm-1": null, "zero_point_energy_meV_per_atom": null, "vibrational_entropy_J_per_K_mol_atoms": null, "isochoric_heat_capacity_J_per_K_mol_atoms": null}, "ground_state": {"method": "r²SCAN+rVV10", "program": "our DFT code", "energy_above_hull_meV_per_atom": 143, "magnetic_order": "none"}, "notes_on_the_results": {"notes": ["There are imaginary modes at 1 of the 8 wavevectors that were calculated. The lowest calculated mode is 14i cm⁻¹ at q = (0, 1/2, 0). It has 72% of its kinetic energy on In, 15% on S and 13% on Se, and moves the atoms mostly along a. So the crystal would probably distort at 0 K, unless zero-point motion prevents it. Heat can make such a structure stable, which harmonic phonons can't show.", "The sums over the modes don't count as values, since they need every mode to be real. With every imaginary mode, which is 0.2% of all, taken as a real one of the same size, the sums over the zone give a mean frequency of 145 cm⁻¹, a zero-point energy of 27.0 meV per atom, and at 298 K an entropy of 41.8 and a heat capacity of 23.5 J/(K·mol of atoms). The lowest gap in the spectrum runs from 120 to 132 cm⁻¹.", "The remaining notes are on the crystal's structure and ground state.", "At its size, the gap in r²SCAN+rVV10 is typically 20 to 40% too narrow, by our tests, and can be under half the real one."]}, "run_times": {"this_property": ["Our DFT code, r²SCAN+rVV10 single point (16 atoms, 64 k-points): 51 s on 4 vCPUs (AMD EPYC).", "Our DFT code, r²SCAN+rVV10 single point, 121 runs: from 11 s (16 atoms, 64 k-points) to 54 s (32 atoms, 32 k-points) on 16 vCPUs (AMD EPYC), summing to 60 min.", "Our DFT code, r²SCAN DFPT permittivity and Born charges with their ground state (16 atoms, 54 k-points, 128-point k-mesh for the density and further k-points of its own for the field's response): 98 s on 16 vCPUs (AMD EPYC).", "phonopy, phonon spectrum and thermal properties from given force constants (16 atoms): 3 s on 4 vCPUs (AMD EPYC).", "phonopy, phonon density of states from given force constants (16 atoms): 2 s on 4 vCPUs (AMD EPYC).", "phonopy, phonon dispersion from given force constants (16 atoms): 2 s on 4 vCPUs (AMD EPYC).", "Together these used 17 vCPU-hours."]}}